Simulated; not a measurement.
{"formula": "HgCd7Te8", "space_group": "F-43m", "property": "point defect", "of": {"defect": "F on Te's site", "site": ["Te", "16e", 0.8747, 0.8747, 0.8747]}, "method": {"name": "r²SCAN+rVV10 supercell at one k-point, searched from several starting structures in PBEsol, corrected for its size, and set against HSE06's band edges, with the energies of the states that are stable or nearly so from a larger supercell of 128 atoms", "program": "VASP 6.6.1, with our DFT code for the band edges and the permittivity, and pydefect 0.10.1 for the correction", "known_error": "Twenty donors' levels were 0.15 eV from measured ones on average, but the seven deeper than 0.1 eV were 0.4 off and the worst 1.4; formation energies were 0.5 eV off for Schottky and Frenkel pairs, nearly all in halides, and a like calculation of neutral oxygen vacancies was 0.8 eV off; those tests had no larger supercell."}, "notes": ["F₂ is taken as no richer than at 1000 K and 1 bar, and all else is at 0 K.", "Only the nearest neighbours are listed, so longer bonds may be left out. An element's sites are numbered in the order in which the structure lists them.", "The remaining notes are on the crystal's structure and ground state.", "Without spin–orbit coupling, a narrow gap in r²SCAN+rVV10 of a compound of Sb, Te, Hg or Tl can be too wide as well as too narrow.", "With spin–orbit coupling a gap in r²SCAN+rVV10 is usually too narrow, so it needn't be nearer the real one than the gap without."], "caution": "The crystal's structure or ground state is in some doubt; see the notes after the results.", "values": {"host_band_gap_eV": 1.28, "stable_charges": [1, -1], "transition_levels": [{"charges": "+1/-1", "above_valence_band_eV": 0.83, "below_conduction_band_eV": 0.45}], "formation_energy_with_fermi_level_at_valence_band_top_eV": {"+1": 0.8, "-1": 2.45}, "formation_energy_with_fermi_level_in_mid_gap_eV": 1.43, "growth_for_these_energies": {"favours_the_defect": "most", "chemical_potentials_from_elements_at_0_K_eV": {"F": -3.44, "Te": -0.32}, "in_equilibrium_with": ["elemental Hg", "solid CdTe from the Materials Project", "solid HgTe from the Materials Project", "solid CdF₂ from the Materials Project"]}}, "structure": {"cell": {"a": 13.037}, "sites": [["Hg", "4a", 0, 0, 0], ["Cd", "4b", 0.5, 0.5, 0.5], ["Cd", "24g", 0.0003, 0.25, 0.25], ["Te", "16e", 0.375, 0.375, 0.375], ["Te", "16e", 0.8747, 0.8747, 0.8747]], "relaxed_in": "r²SCAN+rVV10", "starting_structure": "an ordered model of a disordered alloy, made by putting other elements into a structure from the Materials Project or the Crystallography Open Database and relaxing it with the learned potential PET-OMat"}, "ground_state": {"method": "r²SCAN+rVV10", "program": "our DFT code", "energy_above_hull_meV_per_atom": 2, "magnetic_order": "none"}, "notes_on_the_results": {"notes": ["Charges from +1 to −1 were calculated, in a supercell of 64 atoms whose images lie 13.0 Å apart. There, at one mean-value k-point, away from Γ, VASP relaxed 26 defect structures with PBEsol, and then, with r²SCAN+rVV10, the best at each charge that the defect held. A relaxation stops, often at its first step in the second functional, once it is predicted to gain under 4 meV more in the first or 8 meV in the second, and that gain is counted. One that runs out of steps may have up to 50 meV left. The size correction (after Kumagai and Oba) uses a static permittivity of 11.7. Each of two sites of Te had its own search through the charges. The numbers here are for the site Te2, on which the defect costs least in r²SCAN+rVV10, to within 0.05 eV, at a charge of −1.", "Aligned by the mean electrostatic potential, HSE06's valence-band top lies 0.22 eV below r²SCAN+rVV10's, and its conduction-band bottom 0.21 eV above r²SCAN+rVV10's, whose gap is 0.85 eV with the supercell's settings. These values leave out spin–orbit coupling, which narrows the ground state's gap by 0.25 eV. Unless it is said below, a deep level stays put while those edges move, so its depth changes by that edge's shift.", "With r²SCAN+rVV10, VASP also relaxed the states that are stable or nearly so in a larger supercell, of 128 atoms whose images lie 18.4 Å apart, and corrected them likewise. That changed their energies by +0.05 eV at +1, +0.02 eV at 0 and +0.03 eV at −1. The results include those changes, while the structures and any other state's energy are the first cell's. Counting from the valence-band top, the first cell alone gave (+1/−1) at 0.84 eV.", "The level (+1/−1) takes more than one electron at once (negative U), and there the charge 0 lies 0.44 eV higher by a hydrogen-like estimate.", "At a charge of +1, it has 2 Cd at 2.20 Å, where Te had 3 Cd at 2.82 Å and 1 Hg at 2.83 Å (of which 1 Hg is now 3.95 Å away and 1 Cd is now 3.82 Å away), and lies 0.8 Å off the site. At a charge of −1, it has 2 Cd at 2.20 Å and 1 Hg at 2.79 Å, where Te had 3 Cd at 2.82 Å and 1 Hg at 2.83 Å (of which 1 Cd is now 3.65 Å away), and lies 1.3 Å off the site, and one Hg atom has moved 1.7 Å towards the defect's site.", "These energies put the crystal 2 meV per atom above its competing phases of other formulas, which is within the functional's error, so it is taken as level with them, which narrows the chemical potentials' range or fixes them.", "The levels on the other site are only for information, and are from r²SCAN+rVV10's energies in the first supercell, counted from HSE06's valence-band top. On Te1 it costs 0.20 eV more in mid-gap, and has (+1/−1) at 1.07 eV.", "The remaining notes are on the crystal's structure and ground state.", "The ground state's band edges weren't searched for again with spin–orbit coupling, so its gap with that may be too wide."]}, "run_times": {"this_property": ["Our DFT code, r²SCAN single point, 2 runs (16 atoms): 5 s (16 k-points) and 16 s (4×4×4 k-mesh) on 4 vCPUs (AMD EPYC).", "Our DFT code, r²SCAN single point with band energies (16 atoms, 4×4×4 k-mesh, bands at 20 k-points): 15 s on 16 vCPUs (AMD EPYC).", "Our DFT code, r²SCAN single point with band energies, 2 runs (16 atoms, 4×4×4 k-mesh): 23 s (bands at 2 k-points) and 26 s (bands at 4 k-points) on 4 vCPUs (AMD EPYC).", "Our DFT code, HSE06 single point with band energies (16 atoms, 3×3×3 k-mesh, bands at 1 k-point): 93 s on 16 vCPUs (AMD EPYC).", "Our DFT code, r²SCAN DFPT Γ-point phonons, permittivity and Born charges with their ground state (16 atoms, 4×4×4 k-mesh, further k-points of its own for the field's response): 3.0 min on 16 vCPUs (AMD EPYC).", "pydefect, finite-size charge corrections, 24 runs: 2 to 3 s each on 4 vCPUs, summing to 55 s.", "Its runs, timed or not, include those on the perfect crystal, and any on an element, but not those behind its hull of competing phases."]}}